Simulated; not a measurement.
{"formula": "NiRe2O8", "space_group": "C2/m", "property": "electric field gradients and quadrupole couplings", "method": {"name": "r²SCAN+U+rVV10 (U = 2.4 eV on Ni)", "program": "our DFT code", "known_error": "In our tests on 74 crystals, none a known magnet or with a U, 83 quadrupole couplings lay typically 10% from the measured ones, but small ones can be far off, and in four salts with nearly degenerate d orbitals Fe's Mössbauer splittings were mostly 1.6 to 3 times too large."}, "notes": ["The gradients are for atoms at rest. Vzz is the tensor's principal value of largest size. A coupling is the size of eQVzz/h, for the isotope's tabulated quadrupole moment Q (Stone, IAEA, INDC(NDS)-0833, 2021). A site's number counts its element's sites in the structure's order. The gradients are calculated with harder PAW data than usual, which can change the gradients at elements other than Re by about a tenth.", "Spin–orbit coupling is left out, which can move the gradients at and beside Re. In our tests it moved some heavy elements' by next to nothing, and Bi's in Bi₂Se₃ by over half.", "The gradient at Ni is less sure than the known error says. In our repeats of gradients over 0.3 × 10²¹ V/m² that passed our other checks, our DFT code's and VASP's sizes differed by over a quarter at 17 of 48 sites of Ni and 12 of 44 of Ir, against 4% of all others.", "The gradients are those of the magnetic state, whose order, uneven filling of the orbitals or slight distortion can give a site a gradient or an asymmetry that the structure's symmetry forbids. Where it makes a site's atoms differ, the largest is given. An NQR line leaves out the hyperfine field of that order, which would split it.", "The remaining notes are on the crystal's structure and ground state.", "In our tests on oxides of divalent Mn or Ni, the gap in r²SCAN with a U was mostly too narrow, by up to 1.8 eV.", "r²SCAN+U+rVV10 can choose the wrong magnetic order, or give one to a crystal that really has none."], "caution": "Some of these results are doubtful; see the notes after them.", "values": {"sites": {"Ni": {"Vzz_1e21_V_per_m2": -0.89, "asymmetry": 0.16, "isotope": "61Ni", "quadrupole_coupling_size_MHz": 3.49, "highest_NQR_line_MHz": 1.75}, "Re": {"Vzz_1e21_V_per_m2": 7.88, "asymmetry": 0.99, "isotope": "187Re", "quadrupole_coupling_size_MHz": 370, "highest_NQR_line_MHz": 98.0}, "O1": {"Vzz_1e21_V_per_m2": 4.78, "asymmetry": 0.1, "isotope": "17O", "quadrupole_coupling_size_MHz": 2.96, "highest_NQR_line_MHz": 0.886}, "O2": {"Vzz_1e21_V_per_m2": 2.29, "asymmetry": 0.09, "isotope": "17O", "quadrupole_coupling_size_MHz": 1.42, "highest_NQR_line_MHz": 0.425}, "O3": {"Vzz_1e21_V_per_m2": 4.71, "asymmetry": 0.23, "isotope": "17O", "quadrupole_coupling_size_MHz": 2.91, "highest_NQR_line_MHz": 0.865}}}, "structure": {"cell": {"a": 9.624, "b": 5.747, "c": 5.658, "beta": 91.65}, "sites": [["Ni", "2a", 0, 0, 0], ["Re", "4i", 0.3277, 0, 0.294], ["O", "4i", 0.1483, 0, 0.2579], ["O", "4i", 0.3623, 0, 0.5924], ["O", "8j", 0.1069, 0.2506, 0.8335]], "relaxed_in": "r²SCAN+U+rVV10 (U = 2.4 eV on Ni)", "starting_structure": "a calculated one from the Materials Project"}, "ground_state": {"method": "r²SCAN+U+rVV10", "program": "our DFT code", "energy_above_hull_meV_per_atom": 0, "magnetic_order": "ferromagnetic", "kind_of_order_is_decided_in_this_method": false}, "notes_on_the_results": {"notes": ["By Löwdin's projections, Re's d orbitals hold 4.57 electrons, and dxy + dx²−y² − (dxz + dyz)/2 − dz² is +0.01, with z along the axis of Vzz. These counts move charge from anions to cations, so they compare only between sites with like neighbours, and to about 0.03 electron. A positive imbalance makes Vzz more positive, but uneven p orbitals, which aren't counted, often outweigh it.", "Where the asymmetry is near 1, Vzz's sign and axis say little.", "The remaining notes are on the crystal's structure and ground state.", "The crystal's relaxation began in space group P-3 with 11 atoms in the primitive cell, and didn't keep that symmetry.", "The magnetic order is undecided, since an order that lay near or below parallel spins in rougher runs has no final run on this structure."]}, "run_times": {"this_property": ["Our DFT code, r²SCAN+U+rVV10 single point with electric field gradients (44 atoms, 96 k-points, spin-polarised, 800 eV cutoff): 6.0 min on 32 vCPUs (AMD EPYC).", "Our DFT code, r²SCAN+U+rVV10 single point (44 atoms, 96 k-points, spin-polarised): 3.9 min on 16 vCPUs (AMD EPYC).", "Together these used 4.3 vCPU-hours."]}}